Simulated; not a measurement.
{"formula": "Cs2CuCl2F4", "space_group": "I4/mmm", "property": "band gap", "method": {"name": "HSE06, without phonons or spin–orbit coupling", "program": "dft", "known_error": "In our tests on 44 magnetic insulators of 3d metals, HSE06 missed the measured gap, mostly an edge of absorption, by 0.7 eV on average, and was usually too wide."}, "notes": ["Whether the gap is direct is judged in the zone of the magnetic cell, which is twice as large as the crystal's primitive cell and folds its bands.", "Excitations within a partly filled d shell can absorb light far below this gap.", "The remaining notes are on the crystal's structure and ground state.", "r²SCAN can choose the wrong magnetic order, or give one to a crystal that really has none."], "values": {"band_gap_eV": 2.69, "gap_type": "direct", "least_direct_gap_eV": 2.69, "sizes_of_the_largest_moments_within_atomic_spheres_μB": {"Cu": 0.78}}, "structure": {"cell": {"a": 7.019, "c": 7.59}, "sites": [["Cs", "4d", 0, 0.5, 0.25], ["Cu", "2a", 0, 0, 0], ["Cl", "4e", 0, 0, 0.3637], ["F", "8h", 0.1876, 0.1876, 0]], "relaxed_in": "r²SCAN", "starting_structure": "a calculated one from the Alexandria database"}, "ground_state": {"method": "r²SCAN", "program": "dft", "energy_above_hull_meV_per_atom": 58, "band_gap_eV": 1.06, "magnetic_order": "antiferromagnetic"}, "run_times": {"this_property": ["HSE06 single point with band energies (18 atoms, 18 k-points, bands at 4 k-points, spin-polarised): 42 s on 16 vCPUs (Intel Xeon)."]}}